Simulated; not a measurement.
{"formula": "SrCuIn5", "space_group": "P4/mmm", "property": "plasma frequency and Fermi velocity", "method": {"name": "r²SCAN", "program": "The DFT code and BoltzTraP2 26.3.1", "known_error": "In our tests on 28 metals, its plasma frequencies missed the measured ones by 13% in the median and were mostly too high, most of all in the magnets Fe and FeSn, at 1.7 and 2.6 times the measured."}, "notes": ["BoltzTraP2 interpolated the bands from 765 irreducible k-points. The sums over the Fermi surface are at 300 K, without spin–orbit coupling. The plasma frequency is Drude's, unscreened. All electrons are taken to have one mean free path λ, which isn't calculated. Correlations that make electrons heavier are left out."], "values": {"plasma_frequency_eV": 5.93, "rms_fermi_velocity_1e5_m_per_s": 8.44, "resistivity_times_mean_free_path_1e-16_ohm_m2": 13.0, "lowest_plasma_frequency_eV": 5.22, "highest_plasma_frequency_eV": 6.25, "resistivity_times_mean_free_path_along_best_axis_1e-16_ohm_m2": 12.2, "resistivity_times_mean_free_path_along_worst_axis_1e-16_ohm_m2": 15.1}, "structure": {"cell": {"a": 4.76, "c": 7.689}, "sites": [["Sr", "1a", 0, 0, 0], ["Cu", "1b", 0, 0, 0.5], ["In", "1c", 0.5, 0.5, 0], ["In", "4i", 0, 0.5, 0.3066]], "relaxed_in": "r²SCAN", "starting_structure": "a calculated one from the Alexandria database"}, "ground_state": {"method": "r²SCAN", "program": "dft", "energy_above_hull_meV_per_atom": 71, "magnetic_order": "none"}, "notes_on_the_results": {"notes": ["The plasma frequency is 6.25 eV in the ab plane and 5.22 along c, with a root mean square of 5.93. On their own k-mesh, these sums have 0.47 states per eV and atom at the Fermi level.", "The resistivity times λ is 12.2 × 10⁻¹⁶ Ω m² in the ab plane and 15.1 along c, with a harmonic mean of 13.0."]}, "run_times": {"this_property": ["r²SCAN single point with band energies, 2 runs (7 atoms, 256 k-points): 13 s (bands at 50 k-points) and 16 s (bands at 126 k-points) on 4 vCPUs (AMD EPYC).", "r²SCAN single point with band energies, 5 runs (7 atoms, 256 k-points): from 8 s (bands at 292 k-points) to 16 s (bands at 765 k-points) on 16 vCPUs (AMD EPYC), summing to 54 s.", "BoltzTraP2, band interpolation and Boltzmann transport, 4 runs (7 atoms): from 14 s (4 bands, 50 irreducible k-points) to 23 s (5 bands, 765 irreducible k-points) on 4 vCPUs (Intel Xeon), summing to 70 s.", "Together these used 21 vCPU-minutes."]}}